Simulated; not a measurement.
{"formula": "AlSCl", "space_group": "Pca2_1", "property": "effective masses", "method": {"name": "r²SCAN+rVV10 without spin–orbit coupling or phonons, as the bare bands' conductivity masses, averaged over each edge's carriers at 300 K", "program": "The DFT code and BoltzTraP2 26.3.1", "known_error": "We have no test on bands as narrow as its holes', whose masses depend strongly on the functional, and whose real carriers often hop as small polarons, while in our tests the electrons' masses of 12 semiconductors were 8% off HSE06's."}, "notes": ["The layers lie in the ac plane.", "A carrier's mass is the harmonic mean over directions.", "The distance to the next band is the least at one k-point, among the states within 0.1 eV of the edge.", "Coordinates of k are in the reciprocal axes of the conventional cell.", "The remaining notes are on the crystal's structure and ground state.", "The gap in r²SCAN+rVV10 is typically 20 to 30% too narrow, by our tests."], "caution": "The crystal's structure or ground state is in some doubt; see the notes after the results.", "values": {"electron_mass_mₑ": 1.1, "electron_masses_by_direction_mₑ": {"along c": 0.62, "along a": 1.5, "along b": 2.9}, "electron_mass_within_layers_mₑ": 0.87, "electron_density_of_states_mass_mₑ": 2.1, "effective_density_of_conduction_states_at_300_K_per_cm3": 7.5e+19, "conduction_bottom_at": "near k = (0, 0, 0.4)", "distance_to_the_next_conduction_band_eV": 0.0, "hole_mass_mₑ": 3.8, "hole_masses_by_direction_mₑ": {"along a": 2.7, "along c": 3.8, "along b": 6.2}, "hole_mass_within_layers_mₑ": 3.2, "hole_density_of_states_mass_mₑ": 7.6, "effective_density_of_valence_states_at_300_K_per_cm3": 5.3e+20, "valence_top_at": "near k = (0.3, 0.5, 0)", "distance_to_the_next_valence_band_eV": 0.0}, "structure": {"cell": {"a": 6.345, "b": 7.492, "c": 5.981}, "sites": [["Al", "4a", 0.0763, 0.133, 0], ["S", "4a", 0.0816, 0.1247, 0.3828], ["Cl", "4a", 0.068, 0.6336, 0.3875]], "relaxed_in": "r²SCAN+rVV10", "starting_structure": "a calculated one, made by putting other elements into a structure from the Materials Project or the Crystallography Open Database and relaxing it with the learned potential PET-OMat"}, "ground_state": {"method": "r²SCAN+rVV10", "program": "dft", "energy_above_hull_meV_per_atom": 12, "magnetic_order": "none"}, "notes_on_the_results": {"notes": ["The remaining notes are on the crystal's structure and ground state.", "The crystal's relaxation moved far from the starting structure."]}, "run_times": {"this_property": ["r²SCAN+rVV10 single point with band energies, 6 runs (12 atoms, 36 k-points): from 7 s (bands at 45 k-points) to 27 s (bands at 275 k-points) on 16 vCPUs (Intel Xeon), summing to 99 s.", "r²SCAN+rVV10 single point with band energies (12 atoms, 36 k-points, bands at 2 k-points): 10 s on 4 vCPUs (Intel Xeon).", "BoltzTraP2, band interpolation and Boltzmann transport (12 atoms, 10 bands, 777 irreducible k-points): 22 s on 4 vCPUs (AMD EPYC).", "Together these used 29 vCPU-minutes."]}}